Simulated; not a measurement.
{"formula": "BaSrPd2", "space_group": "Amm2", "property": "Bader charges", "method": {"name": "r²SCAN, with Bader's analysis of the density", "program": "our DFT code", "known_error": "In our tests on over 100 crystals, our DFT code's and VASP's mean charges of an element differed by 0.01 e in the median, and by about 0.3 e at most, in perchlorates, where our DFT code's match a calculation with all the electrons."}, "notes": ["A Bader charge is not an oxidation state: in a salt it's usually smaller, and in an alloy it also counts how the atoms share the space.", "Our own script averages the atoms' charges, and gives any maximum of the density on a bond between two like atoms of a non-metal or metalloid to those atoms.", "Electrons between the atoms, as in an electride, count as an atom's unless the density has a maximum there."], "structure": {"cell": {"a": 4.592, "b": 4.332, "c": 11.619}, "sites": [["Ba", "2a", 0, 0, 0], ["Sr", "2b", 0.5, 0, 0.276], ["Pd", "2a", 0, 0, 0.7133], ["Pd", "2b", 0.5, 0, 0.5736]], "relaxed_in": "r²SCAN", "starting_structure": "a calculated one from the Alexandria database"}, "values": {"mean_charges_e": {"Ba": 1.12, "Sr": 1.31, "Pd": -1.22}, "mean_basin_volumes_Å3": {"Ba": 28.7, "Sr": 21.6, "Pd": 32.6}}, "ground_state": {"method": "r²SCAN", "program": "our DFT code", "energy_above_hull_meV_per_atom": 12, "magnetic_order": "none"}, "run_times": {"this_property": ["Our DFT code, r²SCAN single point with Bader charges (4 atoms, 1,920 k-points): 42 s on 4 vCPUs (AMD EPYC)."]}}